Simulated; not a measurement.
{"formula": "Rb2Np2S5", "space_group": "Cmce", "property": "Mössbauer parameters", "of": {"nucleus": "237Np"}, "method": {"name": "r²SCAN+rVV10", "program": "dft", "known_error": "In our tests its isomer shifts missed 6 measured ones by 6 mm/s on average, of a range of 92."}, "notes": ["The parameters are for atoms at rest. They are calculated with harder PAW data than usual. Velocities are for the γ ray of 59.54 keV. The coupling is eQVzz, for the ground level's tabulated quadrupole moment Q of +3886 mb (Stone, IAEA, INDC(NDS)-0833, 2021).", "The isomer shift is against NpAl₂, from the density at the nucleus by a straight line that is fitted to the measured shifts of 6 sites. So few sites, of which only one is in a metal, make the known error itself unsure. The one of Np(VI) was missed by 16 mm/s when it was left out of the fit. We haven't compared this nucleus's calculated couplings with measured ones.", "Spin–orbit coupling is left out, which can move the gradients at and beside Np. In our tests it moved some heavy elements' by next to nothing, and Bi's in Bi₂Se₃ by over half.", "The gradients are those of the magnetic state, whose order, uneven filling of the orbitals or slight distortion can give a site a gradient or an asymmetry that the structure's symmetry forbids.", "The remaining notes are on the crystal's structure and ground state.", "A partly filled 5f shell has several states in r²SCAN, and a calculation can end in one that is up to 0.1 eV per atom above the lowest, with another gap and another ranking of the magnetic orders.", "The ground state's moments on neptunium are the spins alone, without the orbital moments that spin–orbit coupling brings. The real moments on neptunium, and their order, may be quite different, or they may vanish.", "r²SCAN puts the filled 5f levels of neptunium too high and the empty ones too low, which can close a gap, and then makes its magnetic order unreliable.", "r²SCAN+rVV10 can give a metal moments that are too large, or that the real one lacks, and can choose the wrong order."], "caution": "The crystal's structure or ground state is in some doubt; see the notes after the results.", "structure": {"cell": {"a": 15.782, "b": 7.658, "c": 7.662}, "sites": [["Rb", "8d", 0.2076, 0, 0], ["Np", "8f", 0, 0.1617, 0.3381], ["S", "4a", 0, 0, 0], ["S", "16g", 0.107, 0.1441, 0.6439]], "relaxed_in": "r²SCAN+rVV10", "starting_structure": "a calculated one from the Open Quantum Materials Database"}, "values": {"sites": {"Np": {"isomer_shift_mm_per_s": 1, "quadrupole_coupling_mm_per_s": null}}}, "ground_state": {"method": "r²SCAN+rVV10", "program": "dft", "energy_above_hull_meV_per_atom": 38, "magnetic_order": "ferromagnetic", "kind_of_order_is_decided_in_this_method": false}, "notes_on_the_results": {"notes": ["At Np the calculation gives a quadrupole coupling eQVzz of −24.90 mm/s, from Vzz = −12.7 at 39° to its shortest bond (to S) and η = 0.16, with Vzz in 10²¹ V/m².", "No quadrupole coupling is given as a value, since the f shell may be partly filled, and this calculation can't be relied on for which of its orbitals are filled.", "No hyperfine field is given, since at Np it usually comes mostly from the 5f electrons' orbital moment, which needs spin–orbit coupling.", "The remaining notes are on the crystal's structure and ground state.", "The magnetic order is undecided, since the lowest states are too close to rank with confidence.", "The ground state's bands, in r²SCAN+rVV10, touch or overlap only slightly, and that functional can close a real gap."]}, "run_times": {"this_property": ["r²SCAN+rVV10 single point with electric field gradients, 2 runs (18 atoms, spin-polarised, 800 eV cutoff): 2.7 min (200 k-points) and 6.7 min (400 k-points) on 16 vCPUs (AMD EPYC)."]}}